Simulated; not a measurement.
{"formula": "Na4NpS5", "space_group": "I4/m", "property": "relaxed structure and formation energy", "method": {"name": "r²SCAN", "program": "dft", "known_error": "On compounds of Pa to Cm in our tests, with or without rVV10, it missed over 50 measured formation enthalpies by 0.07 to 0.08 eV per atom and 147 volumes by 2.2% on average."}, "notes": ["A learned potential took the relaxation's first steps, and DFT finished it. No distortion of lower symmetry was looked for, except any that an order of spins or orbitals brings, so the crystal may be unstable against one.", "The values with spin–orbit coupling rest on a further run, with no atom moved and the spins started along c. All the others leave it out. With Pa to Cm we haven't tested the coupling's effect on the formation energy against measurement, and it can differ much between functionals and between programs.", "The hull is built from a list of measured and predicted phases of these elements, in the same method. Most of those were relaxed by a learned potential and then loosely by DFT, which in a few left the potential's cell as it was.", "In our tests the cohesive energies of Th to Cm missed by up to 1 eV per atom.", "A label such as S1 counts that element's sites, in the structure's order.", "The formation energy is relative to bcc Na, α-Np and orthorhombic S₈.", "Our list of phases has no other structure of this formula, so none was compared.", "A partly filled 5f shell has several states in r²SCAN, and a calculation can end in one that is up to 0.1 eV per atom above the lowest, with another gap and another ranking of the magnetic orders.", "The moments on neptunium are the spins alone, without the orbital moment, which opposes the spin and is usually as large or larger. The real moments on neptunium, and their order, may be quite different, or they may vanish.", "Neptunium has no stable isotope, so this crystal is radioactive.", "With spin–orbit coupling a gap in r²SCAN is usually too narrow, so it needn't be nearer the real one than the gap without.", "r²SCAN can choose the wrong magnetic order, or give one to a crystal that really has none."], "structure": {"cell": {"a": 8.967, "c": 5.512}, "sites": [["Na", "8h", 0.2004, 0.3989, 0], ["Np", "2a", 0, 0, 0], ["S", "2b", 0, 0, 0.5], ["S", "8h", 0.0825, 0.7329, 0]], "relaxed_in": "r²SCAN", "before_relaxation": {"source": "a calculated one from the Alexandria database", "space_group": "I4/m", "cell": {"a": 9.086, "c": 5.522}, "sites": [["Na", "8h", 0.2013, 0.3962, 0], ["Np", "2a", 0, 0, 0], ["S", "2b", 0, 0, 0.5], ["S", "8h", 0.0801, 0.7353, 0]]}}, "values": {"formation_energy_eV_per_atom": -1.377, "energy_above_hull_meV_per_atom": 73, "cohesive_energy_eV_per_atom": 3.72, "band_gap_eV": 0.8, "gap_is_direct": false, "least_direct_gap_eV": 0.83, "density_g_per_cm3": 3.67, "volume_Å3_per_atom": 22.16, "magnetic_order": "antiferromagnetic", "kind_of_order_is_decided_in_this_method": true, "net_moment_μB_per_formula_unit": 0.0, "formation_energy_with_spin_orbit_eV_per_atom": -1.39, "band_gap_with_spin_orbit_eV": 0.64, "dimensions_of_bonding": 3, "is_polar": false, "nearest_neighbours_Å": {"Np–S": 2.51, "Na–S": 2.78}, "neighbours": {"Na": "6 S at 2.78 to 3.18 Å [NaS₆ octahedron, uneven bonds, angles 77 to 97°]", "Np": "6 S (4 at 2.51 and 2 at 2.76 Å) [NpS₆ octahedron]", "S1": "2 Np at 2.76 Å and 4 Na at 2.84 Å", "S2": "1 Np at 2.51 Å and 5 Na at 2.78 to 3.18 Å"}, "shortest_distances_of_other_pairs_Å": {"Na–Na": 3.94, "Na–Np": 3.95}, "lowest_mixture_of_other_formulas": [{"formula": "Na2NpS3", "space_group": "C2/m", "share_of_atoms": 0.6, "formation_energy_eV_per_atom": -1.746, "structure_is_by_analogy": true}, {"formula": "Na2S2", "space_group": "P6_3/mmc", "share_of_atoms": 0.4, "formation_energy_eV_per_atom": -1.007, "structure_is_from": "the Materials Project"}], "energy_above_that_mixture_meV_per_atom": 73}, "notes_on_the_results": {"notes": ["Through its 6 S, Na shares edges with 9 Na and 3 Np, and corners with 5 Na (Na–S–Na 166 to 180°) and 1 Np. Through its 6 S, Np shares edges with 12 Na, and corners with 4 Na and 2 Np (Np–S–Np 180°).", "Its gap is called direct or indirect in the zone of the magnetic cell, which is twice as large as the crystal's primitive cell and folds its bands. r²SCAN puts the filled 5f levels of neptunium too high and the empty ones too low, so the real gap may be much wider than r²SCAN's."]}, "run_times": {"relaxation_and_ground_state": ["The learned potential PET-OMat, first guess at the structure, which DFT may not use (10 atoms): 6 s on 4 vCPUs (AMD EPYC).", "r²SCAN single point, 7 runs: from 5 s (10 atoms, 48 k-points, light settings) to 52 s (20 atoms, 24 k-points, spin-polarised, light settings) on 4 vCPUs (Intel Xeon), summing to 3.3 min.", "r²SCAN single point, 7 runs (spin-polarised): from 9 s (10 atoms, 45 k-points) to 89 s (20 atoms, 48 k-points, light settings) on 16 vCPUs, summing to 4.0 min.", "r²SCAN relaxation (10 atoms, 96 k-points, spin-polarised, 6 steps): 46 s on 16 vCPUs (AMD EPYC).", "r²SCAN single point with band energies, 3 runs (20 atoms, spin-polarised): from 22 s (36 k-points, bands at 14 k-points) to 3.0 min (128 k-points, bands at 185 k-points) on 16 vCPUs, summing to 4.2 min.", "r²SCAN+SOC single point with band energies, 2 runs (20 atoms, 36 k-points): 3.9 min (bands at 14 k-points) and 45 min (with a search for the band edges over many further k-points) on 16 vCPUs (Intel Xeon).", "Together these used 16 vCPU-hours."]}}